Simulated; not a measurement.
{"formula": "Li4Pd2TlGe", "space_group": "P-4m2", "property": "plasma frequency and Fermi velocity", "method": {"name": "r²SCAN", "program": "The DFT code and BoltzTraP2 26.3.1", "known_error": "In our tests on 28 metals, its plasma frequencies missed the measured ones by 13% in the median and were mostly too high, most of all in the magnets Fe and FeSn, at 1.7 and 2.6 times the measured."}, "notes": ["BoltzTraP2 interpolated the bands from 990 irreducible k-points. The sums over the Fermi surface are at 300 K, without spin–orbit coupling. The plasma frequency is Drude's, unscreened. All electrons are taken to have one mean free path λ, which isn't calculated. Correlations that make electrons heavier are left out."], "structure": {"cell": {"a": 4.331, "c": 6.437}, "sites": [["Li", "1a", 0, 0, 0], ["Li", "1c", 0.5, 0.5, 0.5], ["Li", "2g", 0, 0.5, 0.2712], ["Pd", "2g", 0, 0.5, 0.7163], ["Tl", "1b", 0.5, 0.5, 0], ["Ge", "1d", 0, 0, 0.5]], "relaxed_in": "r²SCAN", "starting_structure": "a calculated one from the Open Quantum Materials Database"}, "values": {"plasma_frequency_eV": 5.95, "rms_fermi_velocity_1e5_m_per_s": 7.67, "resistivity_times_mean_free_path_1e-16_ohm_m2": 11.0, "lowest_plasma_frequency_eV": 5.46, "highest_plasma_frequency_eV": 6.18, "resistivity_times_mean_free_path_along_best_axis_1e-16_ohm_m2": 10.1, "resistivity_times_mean_free_path_along_worst_axis_1e-16_ohm_m2": 13.4}, "ground_state": {"method": "r²SCAN", "program": "dft", "energy_above_hull_meV_per_atom": 0, "magnetic_order": "none"}, "notes_on_the_results": {"notes": ["The plasma frequency is 6.18 eV in the ab plane and 5.46 along c, with a root mean square of 5.95. On their own k-mesh, these sums have 0.35 states per eV and atom at the Fermi level.", "The resistivity times λ is 10.1 × 10⁻¹⁶ Ω m² in the ab plane and 13.4 along c, with a harmonic mean of 11.0."]}, "run_times": {"this_property": ["r²SCAN single point with band energies, 2 runs (8 atoms, 384 k-points): 8 s (bands at 75 k-points) and 9 s (bands at 168 k-points) on 4 vCPUs (AMD EPYC).", "r²SCAN single point with band energies, 5 runs (8 atoms, 384 k-points): from 5 s (bands at 320 k-points) to 10 s (bands at 990 k-points) on 16 vCPUs (AMD EPYC), summing to 33 s.", "BoltzTraP2, band interpolation and Boltzmann transport, 4 runs (8 atoms, 6 bands): from 11 s (75 irreducible k-points) to 19 s (990 irreducible k-points) on 4 vCPUs, summing to 55 s.", "Together these used 14 vCPU-minutes."]}}